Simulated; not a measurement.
{"formula": "Gd3AgSnS7", "space_group": "P6_3", "property": "Mössbauer parameters", "of": {"nucleus": "119Sn"}, "method": {"name": "r²SCAN", "program": "dft", "known_error": "In our tests its isomer shifts missed 27 measured ones by 0.12 mm/s on average, and its splittings were typically a quarter off, and too large for tin(II)."}, "notes": ["The parameters are for atoms at rest. Velocities are for the γ ray of 23.87 keV. The splitting has the sign of eQVzz, for the excited level's tabulated quadrupole moment Q of −132 mb (Stone, IAEA, INDC(NDS)-0833, 2021).", "The hyperfine field rests on the calculated magnetic order, leaves out its orbital and dipolar parts, and isn't given as a value. At Sb in Pd₂MnSb it was 15% too large (Phys. Rev. C 13, OSTI 7362589).", "The isomer shift is against CaSnO₃ or SnO₂, from the density at the nucleus by a straight line that is fitted to the measured shifts of 27 sites. How well it ranks similar crystals hasn't been tested.", "Spin–orbit coupling is left out, which can move the gradients at and beside Gd and Sn. In our tests it moved some heavy elements' by next to nothing, and Bi's in Bi₂Se₃ by over half.", "The gradients are those of the magnetic state, whose order, uneven filling of the orbitals or slight distortion can give a site a gradient or an asymmetry that the structure's symmetry forbids.", "The remaining notes are on the crystal's structure and ground state.", "The gap in r²SCAN is typically 20 to 30% too narrow, by our tests.", "r²SCAN can choose the wrong magnetic order, or give one to a crystal that really has none."], "caution": "The crystal's structure or ground state is in some doubt; see the notes after the results.", "structure": {"cell": {"a": 9.908, "c": 6.229}, "sites": [["Ag", "2a", 0, 0, 0], ["Gd", "6c", 0.1495, 0.3623, 0.2059], ["Sn", "2b", "1/3", "2/3", 0.7707], ["S", "2b", "1/3", "2/3", 0.3883], ["S", "6c", 0.086, 0.5653, 0.9501], ["S", "6c", 0.1198, 0.2728, 0.6303]], "relaxed_in": "r²SCAN", "starting_structure": "a guess, made by putting other elements into another crystal's structure, and relaxing or resizing it with learned potentials"}, "values": {"sites": {"Sn": {"isomer_shift_mm_per_s": 1.37, "quadrupole_splitting_mm_per_s": 0.29, "Vzz_1e21_V_per_m2": -3.5, "asymmetry": 0.0, "Vzz_axis": "along c (towards a neighbouring S)", "contact_hyperfine_field_T": null}}}, "ground_state": {"method": "r²SCAN", "program": "dft", "energy_above_hull_meV_per_atom": 17, "magnetic_order": "ferrimagnetic", "kind_of_order_is_decided_in_this_method": false}, "notes_on_the_results": {"notes": ["At Sn the calculation gives a contact hyperfine field of +1.5 T, counted as positive along the crystal's net spin moment.", "By Löwdin's projections, Sn's valence shell holds 1.16 s and 1.97 p electrons, of which the p orbital along the axis of Vzz holds 0.67 electrons, and the two across it 0.65 each on average. These counts move charge from anions to cations, so they compare only between sites with like neighbours, and to about 0.03 electron. In our tests an imbalance of under 0.2 electron followed the gradient poorly. In a few test crystals an s electron was worth about +3.6 mm/s of shift, and a p electron −0.4.", "The remaining notes are on the crystal's structure and ground state.", "The magnetic order is undecided, since the lowest states are too close to rank with confidence."]}, "run_times": {"this_property": ["r²SCAN single point with electric field gradients (24 atoms, 96 k-points, spin-polarised): 5.9 min on 16 vCPUs (Intel Xeon).", "r²SCAN single point (24 atoms, 96 k-points, spin-polarised): 6.5 min on 16 vCPUs (Intel Xeon).", "Together these used 3.3 vCPU-hours."]}}